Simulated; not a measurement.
{"formula": "PrMgSn", "space_group": "Pnma", "property": "magnetic moments under pressure", "method": {"name": "r²SCAN, from cells of slightly less and more volume with the shape and atoms relaxed, at 0 K", "program": "our DFT code", "known_error": "In our tests of r²SCAN on three strongly magnetic metals, the net moment's fall with pressure was within 12% of the measured one in two of them, but three times too small in YFe₂, and in 29 crystals whose d ln m/d ln V was 1 or more, another meta-GGA found no magnetic order in half, and typically differed by a factor of two in the rest; none of those tests used our PAW files with 4f in the core."}, "notes": ["The values leave out spin–orbit coupling.", "The remaining notes are on the crystal's structure and ground state.", "A real form can lie above another if it is made at high pressure or temperature. DFT can also misrank two forms, as r²SCAN puts rutile above anatase, and hcp Co above bcc.", "Pr is calculated as trivalent, with its 4f electrons held in the core, so their moment and levels are left out. Its PAW file is pslibrary's, regenerated with an added f projector that was set by agreement with VASP.", "The ground state's values with spin–orbit coupling are our DFT code's without it, plus the changes that VASP finds in r²SCAN, since our DFT code can't add it with our PAW files that hold 4f electrons in the core.", "r²SCAN can give a metal moments that are too large, or that the real one lacks, and can choose the wrong order."], "caution": "The crystal's structure or ground state is in some doubt; see the notes after the results.", "structure": {"cell": {"a": 7.833, "b": 4.631, "c": 9.085}, "sites": [["Pr", "4c", 0.0197, 0.25, 0.178], ["Mg", "4c", 0.1526, 0.25, 0.5656], ["Sn", "4c", 0.2746, 0.25, 0.8832]], "relaxed_in": "r²SCAN", "starting_structure": "a calculated one from the Materials Project"}, "values": {"log_moment_slope_with_log_volume": 0.23, "hydrostatic_bulk_modulus_GPa": 56.2}, "ground_state": {"method": "r²SCAN", "program": "our DFT code", "energy_above_hull_meV_per_atom": 22, "magnetic_order_without_4f_moments": "ferromagnetic"}, "notes_on_the_results": {"notes": ["With 2% less and more volume (steps of 0.02 in ln V), and the shape and atoms relaxed, in the same magnetic order, the pressure changes by +1.17 and −1.08 GPa, which is a bulk modulus of 56.2 GPa. Each 1% of volume changes a by 0.30%, b by 0.24% and c by 0.46%.", "The integral of the spin density's size, which is 0.28 μB per atom, changes by −0.52% when squeezed and by +0.41% when stretched, so d ln m/d ln V is 0.23. The net moment changes by −0.001 and 0.000 μB per formula unit.", "The remaining notes are on the crystal's structure and ground state.", "The crystal lies 22 meV per atom above another structure of this formula, one from the Materials Project in space group I4/mmm."]}, "run_times": {"this_property": ["Our DFT code, r²SCAN relaxation in a fixed cell, 8 runs (12 atoms, 280 k-points, spin-polarised): from 22 s (1 step) to 91 s (3 steps) on 16 vCPUs, summing to 6.3 min."]}}